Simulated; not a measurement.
{"formula": "V5W2Cr2", "space_group": "P-1", "property": "plasma frequency and Fermi velocity", "method": {"name": "r²SCAN", "program": "The DFT code and BoltzTraP2 26.3.1", "known_error": "In our tests on 28 metals, its plasma frequencies missed the measured ones by 13% in the median and were mostly too high, most of all in the magnets Fe and FeSn, at 1.7 and 2.6 times the measured."}, "notes": ["The sums over the Fermi surface are at 300 K, without spin–orbit coupling. The plasma frequency is Drude's, unscreened. All electrons are taken to have one mean free path λ, which isn't calculated. Correlations that make electrons heavier are left out.", "These are the figures of the magnetic order that is given, and can change much with that order.", "The remaining notes are on the crystal's structure and ground state.", "r²SCAN puts the magnetic metals Cr, Fe and Co too low in energy beside many of their compounds, so one that has been made can seem unstable, most of all where that element is among its competing phases.", "r²SCAN can give a metal moments that are too large, or that the real one lacks, and can choose the wrong order."], "caution": "Some of these results are doubtful; see the notes after them.", "structure": {"cell": {"a": 2.639, "b": 6.548, "c": 7.316, "alpha": 100.55, "beta": 89.84, "gamma": 97.43}, "sites": [["V", "1a", 0, 0, 0], ["V", "2i", 0.1087, 0.3342, 0.5506], ["V", "2i", 0.4448, 0.3295, 0.227], ["W", "2i", 0.224, 0.6717, 0.1158], ["Cr", "2i", 0.3356, 0.9959, 0.6594]], "relaxed_in": "r²SCAN", "starting_structure": "a calculated one from the Alexandria database"}, "values": {"plasma_frequency_eV": 4.07, "rms_fermi_velocity_1e5_m_per_s": 3.12, "resistivity_times_mean_free_path_1e-16_ohm_m2": 10.3, "lowest_plasma_frequency_eV": 3.28, "highest_plasma_frequency_eV": 4.56, "resistivity_times_mean_free_path_along_best_axis_1e-16_ohm_m2": 8.77, "resistivity_times_mean_free_path_along_worst_axis_1e-16_ohm_m2": 14.4}, "ground_state": {"method": "r²SCAN", "program": "dft", "energy_above_hull_meV_per_atom": 57, "magnetic_order": "antiferromagnetic"}, "notes_on_the_results": {"notes": ["The plasma frequency is 4.56 eV at 9° from the normal to the bc plane, 4.25 at 9° from c and 3.28 at 6° from the normal to the ac plane, with a root mean square of 4.07. On their own k-mesh, these sums have 0.89 states per eV and atom at the Fermi level.", "The resistivity times λ is 8.77 × 10⁻¹⁶ Ω m² at 19° from a, 9.20 at 19° from c and 14.4 at 5° from the normal to the ac plane, with a harmonic mean of 10.3.", "A check of the slopes at some points suggests that the interpolation makes the plasma frequency about 4% too low."]}, "run_times": {"this_property": ["r²SCAN single point with band energies, 43 runs (18 atoms, 392 k-points, spin-polarised): from 68 s (bands at 376 k-points) to 2.2 min (bands at 320 k-points) on 16 vCPUs (AMD EPYC), summing to 72 min.", "BoltzTraP2, band interpolation and Boltzmann transport, 3 runs (18 atoms, 26 bands): from 5 s (152 irreducible k-points) to 11 s (1,204 irreducible k-points) on 4 vCPUs, summing to 23 s.", "BoltzTraP2, band interpolation and Boltzmann transport, 2 runs (18 atoms, 26 bands): 33 s (3,382 irreducible k-points) and 4.2 min (9,578 irreducible k-points) on 32 vCPUs (AMD EPYC).", "Together these used 22 vCPU-hours."]}}